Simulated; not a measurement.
{"material": "amorphous C₅₁H₄₉ at 1.536 g/cm³", "family": "covalent amorphous films", "design": {"base": "C", "second": "H", "second_percent": 49, "third": null, "third_percent": 0, "fourth": null, "fourth_percent": 0, "packing": 68}, "nominal_atomic_percent": {"C": 51.0, "H": 49.0}, "method": "Learned potentials (NEPs) cooled 6 melts of about 151 atoms (starting temperature 4000 K) at 8.8 to 35 K/ps, at the design's density. Of several coolings of each, the amorphous one of lowest energy was annealed by the learned potential PET-MAD. The amorphous ones were 6 from NEP89. r²SCAN+rVV10 then relaxed each glass's atoms at 0 K. Springs hindered gas molecules from forming while it was hot, and where there is Si they also hinder any O from bonding to C or H. The density is an input. So fast a quench leaves far more dangling bonds than a real film has, and the composition may really crystallise or unmix. VASP then calculated the cells in r²SCAN+rVV10 at one k-point, without spin. A learned potential proposes how the ions follow a strain or a field, and directions in which it slides are pinned. That can leave one cell's modulus a fifth too high. The moduli are Voigt's averages, an upper bound. Neighbours are counted within 0.4 Å of the sum of their covalent radii but not across four-membered rings, and their means are over the atoms other than hydrogen. The mean bond length averages each kind of bond's median, and leaves out bonds to hydrogen. The formation energy is from the elements' crystals and molecules, with no correction. The electrons' responses are plain r²SCAN's. The spectrum is of independent electrons on a finer mesh, with the empty bands raised by HSE06's shift. The index is at 633 nm, from ε∞ in a finite field, with that spectrum's dispersion.", "check_against_measurements": {"summary": "Against measurements on deposited films, at their measured densities, this method's mean error, and its root-mean-square error in a change, were: Young's modulus 15% high and 31% (9 cases, and 4 with no value); index 31% high and 76% (10 cases, and 7 with no value); dielectric constant κ 4% low and 23% (13 cases, and 1 with no value). Over amorphous materials of all sorts, they were 1% high and 2% for 50 bond lengths, and 1% high and 13% for 53 coordination numbers. The index did no better than predicting no change. No formation energy or thermal conductivity was compared.", "properties": {"Young's modulus": {"bar": "missed, with an error in a change of 31%, against a bar of 22% and 143% for predicting no change", "least_change_taken_as_resolved": "37%"}, "dielectric constant κ": {"bar": "missed, with an error in a change of 23%, against a bar of 15% and 40% for predicting no change", "least_change_taken_as_resolved": "27%"}, "mean bond length": {"bar": "missed, with an error in a change of 2.7% among films, against a bar of 2% and 22% for predicting no change", "least_change_taken_as_resolved": "4%"}, "mean coordination number": {"bar": "missed, with an error in a change of 13% (15% among films), against a bar of 10% and 69% for predicting no change", "least_change_taken_as_resolved": "17%"}}, "failed": {"refractive index": "an error in a change of 76%, against a bar of 3.5% and 18% for predicting no change"}}, "caution": "Some of these results are doubtful; see the notes after them.", "density_g_per_cm3": {"mean": 1.536, "standard_error": 0.0, "cells": 5}, "youngs_modulus_gpa": {"mean": 57.981, "standard_error": 5.093, "cells": 5}, "mean_coordination": {"mean": 3.361, "standard_error": 0.023, "cells": 5}, "mean_bond_length_angstrom": {"mean": 1.458, "standard_error": 0.008, "cells": 5}, "formation_energy_ev_per_atom": {"mean": 0.059, "standard_error": 0.006, "cells": 5}, "pressure_gpa": {"mean": 3.82, "standard_error": 0.18, "cells": 5}, "neighbours": {"C": {"C": {"number": 2.4, "median_distance_angstrom": 1.458}, "H": {"number": 0.961, "median_distance_angstrom": 1.09}}, "H": {"C": {"number": 1.0, "median_distance_angstrom": 1.09}}}, "notes_on_the_results": {"remarks": ["At this density 1 of the 6 melts ended with a large hole, or with no network that runs through the cell in all three directions, and is left out.", "Cell 1 gave no response to a field. Its gap in r²SCAN is under 0.25 eV, which is too narrow for a finite field.", "Cell 2 gave no response to a field. Its gap in r²SCAN is under 0.25 eV, which is too narrow for a finite field.", "Cell 3 gave no response to a field. Its gap in r²SCAN is under 0.25 eV, which is too narrow for a finite field.", "Cell 4 gave no response to a field. Its ε∞ was very uneven or far too large, as a level in the gap can make it, and is left out.", "The cells together hold free molecules, which a real film might lose: 2 C2H6, 2 CH4.", "HSE06's highest filled and lowest empty levels at Γ, which may be a defect's, lie 0.27, 0.23, 0.13, 0.64 eV apart in the cells. It puts the six levels on each side of the gap 0.57 eV further apart, on average, than r²SCAN does."]}, "run_times": ["melt and quenches on learned NEPs in LAMMPS, and an anneal on PET-MAD-S 1.6, 6 runs (151 atoms): 5,554 to 8,359 s each on 4 vCPUs (AMD EPYC, Intel Xeon).", "r²SCAN+rVV10 relaxation in VASP, 5 runs (151 atoms): 821 to 4,385 s each on 16 vCPUs (AMD EPYC, Intel Xeon).", "r²SCAN response to a field in VASP, with no result, 3 runs: 93 to 496 s each on 16 vCPUs (AMD EPYC, Intel Xeon).", "r²SCAN+rVV10 elastic constants in VASP, 5 runs (151 atoms): 1,121 to 4,641 s each on 16 vCPUs (AMD EPYC, Intel Xeon).", "HSE06 levels in VASP, 4 runs (151 atoms): 91 to 674 s each on 16 vCPUs (AMD EPYC, Intel Xeon).", "r²SCAN optical spectrum in VASP, 4 runs (151 atoms): 433 to 2,294 s each on 16 vCPUs (AMD EPYC, Intel Xeon).", "r²SCAN response to a field in VASP (151 atoms): 1,604 s on 16 vCPUs (AMD EPYC).", "r²SCAN+rVV10 force constants in VASP (151 atoms): 786 s on 16 vCPUs (AMD EPYC)."]}